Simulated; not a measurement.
{"material": "amorphous SiO₂/largely crystalline HfO₂ with an oxide layer of 75% Tm and 25% C", "family": "dipole layers between amorphous silica and largely crystalline hafnia", "design": {"dopant": "Tm", "codopant": "C", "share": 25}, "added_cations_1e14_per_cm2": {"C": 1.81, "Tm": 5.44}, "method": "Learned potentials made this structure. NEP89 quenched the two films, and PET-MAD relaxed them, and then, with every mass set to 25 u, melted the middle of the stack at 5000 K, held it at 3200 K for 4.5 ps, cooled it to 1400 K in 9 ps and then to 100 K, and relaxed it. r²SCAN in our DFT code at 500 eV (PAW, Γ point, dipole correction) then relaxed it for up to 12 steps, towards 0.12 eV/Å. Atoms tagged 0 stayed where the potentials put them, and those tagged 2 moved as one body. The undoped stacks' and crystalline oxides' values were calculated beforehand in our DFT code, with the same PAW files. A threshold shift is the vacuum step of a blank, which is the same stack with a layer of HfO₂, less this stack's. The learned potential is poor for open 4f shells, so it melted Lu in place of Tm, and only the DFT relaxation tells the two apart. There Tm is trivalent, with its 4f electrons held in the core, so their levels are left out of the gap. In trials with C alone, no chain of bonds joined the silica to the hafnia in 12 of 16 cells. The shift of such a cell is that of two separate faces with the oxide between them, and not of a bonded gate stack. About half of the carbon was free CO₂.", "check_against_measurements": "This method missed its check: for six elements, differences between mean shifts were 0.32 V off, where 0.25 was allowed and predicting no change gives 0.44. That supports a large change's direction, and not its size. The other quantities are unchecked. No measured shift was compared for C. No measured shift was compared for Tm.", "limits": "There is no silicon channel, gate metal or fixed charge, and the layer was put at the interface by hand. The potentials have no explicit long-range electrostatics. PET-MAD's energies favour large dipoles more than r²SCAN's do, so it probably exaggerates differences between layers. The slab's free faces can set its gap. The melt's height is fixed by an assumed volume for each oxide, which the added thickness mostly repeats.", "note": "This is one small glass. Its step scatters from glass to glass by 0.6 to 1.2 V, depending on the layer, so only the mean of many is a prediction. A state's shares are as our DFT code divides it among the atoms, and another division would give other shares.", "caution": "Some of these results are doubtful; see the notes after them.", "zero_of_the_shifts": "The blank only adds HfO₂ to HfO₂, which should shift nothing, yet its vacuum step lies 0.26 ± 0.05 V from that of the stack with no layer, for an unknown cause. So the zero of these shifts is unsure by about that much, and those from the blank were mostly more negative than the measured ones.", "threshold_shift_of_all_cells_V": {"mean": -0.318, "standard_error": 0.092, "cells": 124, "mean_from_the_stack_with_no_layer": -0.047}, "r2SCAN": {"vacuum_step_hafnia_less_silica_eV": 0.313, "slab_gap_eV": 3.677, "highest_filled_state_shares": {"O": 0.95, "Si": 0.0, "Hf": 0.05, "Tm": 0.0, "C": 0.0}, "lowest_empty_state_shares": {"O": 0.61, "Si": 0.13, "Hf": 0.14, "Tm": 0.08, "C": 0.04}, "threshold_shift_V": -1.32, "largest_force_left_eV_per_angstrom": 0.157, "dopants": {"C": {"effective_coordination_number": 2.94, "oxygen_bond_angstrom": 1.279, "share_of_its_oxygens_on_Si": 0.33, "share_of_its_oxygens_on_Hf": 0.33}, "Tm": {"effective_coordination_number": 5.05, "oxygen_bond_angstrom": 2.215, "share_of_its_oxygens_on_Si": 0.55, "share_of_its_oxygens_on_Hf": 0.5}}, "Si_O_Si_bridges": 40, "oxygens_on_one_Si": 16, "O_O_bonds": 0}, "structure_from_the_learned_potentials": {"cell_angstrom": [10.5, 10.5, 29.0], "elements": "O Si O Si O O O O O O Si O Si O O O O Si O Si O O O Si O O Si O O O O Si Si Si O O Si O Si O O O O O O O Si Si Si O Si O Si Si O Si O O O O Si O Si Si O O O O O O Si O O Hf O O Hf Hf Hf Hf O Hf O O Hf O Hf Hf Hf Hf O Hf O O O Hf O O Hf Hf O O O O O O O O O O O Hf Hf O O O O O Hf O Hf Hf O Hf Hf O O O Hf O O O O O O O Hf O O O O O O O O Tm C O Tm O O O O Tm O O C Tm O Tm O O Tm O O", "tags": "011100111010010010100100011001100000111000110001110100000111101111111011211212222112122221111221122112222122121211212221211211122221121111121211111111111111111111111", "positions_angstrom": [[3.092, 1.121, 7.443], [0.084, 8.763, 11.682], [5.4, 5.772, 9.493], [6.155, 9.246, 10.746], [2.183, 6.984, 5.651], [3.866, 6.94, 7.692], [1.828, 2.282, 9.44], [0.872, 8.129, 10.388], [3.105, 1.135, 11.427], [9.058, 6.115, 8.361], [3.303, 10.246, 10.628], [5.565, 9.463, 7.284], [1.804, 0.98, 8.408], [0.023, 5.807, 10.315], [3.583, 2.873, 5.628], [0.832, 9.074, 6.29], [9.499, 1.587, 9.84], [8.568, 6.41, 6.85], [2.241, 10.23, 9.4], [7.041, 9.083, 7.846], [3.903, 4.361, 7.926], [9.343, 8.009, 12.267], [1.005, 6.893, 7.963], [4.42, 4.039, 6.411], [9.868, 6.897, 5.961], [6.805, 10.006, 12.026], [8.237, 8.455, 16.477], [9.535, 0.22, 5.282], [8.294, 2.97, 7.911], [0.78, 2.366, 11.82], [4.853, 10.102, 10.231], [8.001, 0.454, 5.814], [0.483, 0.132, 6.016], [3.167, 1.306, 5.837], [6.786, 10.088, 5.077], [8.024, 4.979, 6.228], [4.202, 4.284, 12.612], [7.703, 6.152, 10.815], [8.971, 5.555, 9.882], [7.524, 7.674, 7.092], [7.779, 2.079, 5.636], [0.487, 0.898, 7.463], [7.123, 9.046, 9.453], [4.797, 0.322, 13.678], [7.997, 10.326, 7.344], [5.934, 3.531, 6.618], [3.774, 6.914, 6.048], [8.276, 2.62, 9.479], [2.221, 2.445, 11.022], [3.154, 8.965, 11.669], [7.532, 3.424, 6.56], [5.262, 5.376, 12.005], [3.947, 5.738, 8.799], [5.308, 9.598, 5.687], [4.627, 8.132, 5.336], [0.841, 7.464, 6.439], [4.285, 0.281, 5.27], [6.913, 2.136, 10.145], [6.618, 8.265, 16.372], [10.408, 10.352, 11.483], [9.996, 1.4, 11.361], [4.343, 5.45, 5.583], [1.157, 6.731, 9.573], [6.043, 6.251, 10.897], [8.761, 4.004, 10.175], [8.065, 5.693, 17.748], [3.097, 3.719, 11.515], [2.654, 6.06, 9.778], [8.871, 1.929, 12.392], [1.712, 0.873, 5.205], [2.691, 7.825, 17.003], [10.252, 6.276, 19.142], [3.783, 2.995, 21.917], [4.516, 1.673, 17.389], [9.787, 1.368, 18.1], [8.983, 8.241, 23.871], [6.653, 9.977, 19.652], [10.28, 2.99, 23.499], [2.369, 8.243, 22.398], [5.032, 2.991, 23.501], [6.504, 9.991, 22.109], [6.198, 3.32, 14.834], [0.551, 4.632, 16.524], [9.032, 6.49, 21.914], [3.311, 9.796, 19.649], [8.983, 1.243, 23.871], [10.28, 6.49, 23.499], [10.281, 9.99, 23.5], [7.617, 1.24, 22.396], [10.054, 6.327, 17.208], [5.0, 8.614, 19.736], [9.056, 2.704, 19.767], [3.322, 6.693, 17.979], [9.032, 9.989, 21.914], [3.734, 8.243, 23.875], [8.225, 1.28, 16.773], [4.153, 1.93, 15.162], [3.734, 4.747, 23.875], [2.368, 4.744, 22.4], [4.052, 6.66, 19.821], [7.762, 4.378, 14.111], [0.924, 4.741, 23.922], [3.734, 1.244, 23.874], [8.984, 4.742, 23.872], [1.255, 6.492, 22.11], [5.802, 4.848, 16.207], [9.034, 2.991, 21.913], [6.177, 8.24, 23.919], [9.833, 2.253, 15.659], [6.505, 2.99, 22.11], [2.509, 2.25, 17.583], [5.031, 9.99, 23.5], [0.571, 2.747, 17.265], [7.632, 8.301, 20.263], [6.176, 1.24, 23.922], [5.811, 5.855, 19.273], [1.254, 2.991, 22.112], [1.255, 9.993, 22.111], [7.618, 4.74, 22.396], [7.702, 1.233, 20.282], [2.367, 1.242, 22.4], [8.4, 6.514, 19.647], [0.592, 3.25, 19.247], [7.617, 8.241, 22.396], [2.751, 3.065, 19.625], [2.522, 8.118, 20.314], [8.976, 7.267, 15.529], [3.783, 9.992, 21.916], [5.031, 6.49, 23.5], [6.504, 6.49, 22.109], [3.783, 6.494, 21.915], [7.986, 4.541, 20.202], [8.092, 3.082, 18.072], [0.926, 8.241, 23.923], [7.139, 1.575, 14.451], [2.515, 1.161, 20.253], [6.498, 4.398, 18.1], [2.804, 4.916, 20.259], [1.21, 7.314, 16.456], [0.926, 1.24, 23.923], [4.965, 0.007, 15.85], [6.176, 4.74, 23.921], [0.002, 5.322, 13.776], [6.285, 2.384, 16.713], [6.629, 7.509, 13.859], [5.446, 6.818, 15.473], [4.604, 0.751, 14.852], [4.887, 0.504, 18.921], [8.575, 6.542, 13.579], [2.755, 9.28, 17.733], [5.281, 3.091, 12.994], [8.432, 9.896, 15.652], [2.88, 7.195, 12.944], [1.841, 6.019, 14.645], [3.488, 7.578, 15.574], [7.333, 10.447, 17.918], [2.46, 8.257, 12.515], [9.617, 3.377, 13.898], [4.627, 3.266, 18.658], [6.693, 1.631, 12.144], [5.665, 7.781, 11.176], [1.283, 8.705, 12.894], [6.667, 9.613, 14.334], [8.987, 8.131, 17.855], [3.53, 4.815, 13.976]]}, "structure_after_r2SCAN": {"cell_angstrom": [10.5, 10.5, 29.0], "elements": "O Si O Si O O O O O O Si O Si O O O O Si O Si O O O Si O O Si O O O O Si Si Si O O Si O Si O O O O O O O Si Si Si O Si O Si Si O Si O O O O Si O Si Si O O O O O O Si O O Hf O O Hf Hf Hf Hf O Hf O O Hf O Hf Hf Hf Hf O Hf O O O Hf O O Hf Hf O O O O O O O O O O O Hf Hf O O O O O Hf O Hf Hf O Hf Hf O O O Hf O O O O O O O Hf O O O O O O O O Tm C O Tm O O O O Tm O O C Tm O Tm O O Tm O O", "tags": "011100111010010010100100011001100000111000110001110100000111101111111011211212222112122221111221122112222122121211212221211211122221121111121211111111111111111111111", "positions_angstrom": [[3.092, 1.121, 7.443], [0.112, 8.67, 11.705], [5.429, 5.758, 9.429], [6.193, 9.13, 10.712], [2.183, 6.984, 5.651], [3.866, 6.94, 7.692], [1.861, 2.263, 9.444], [0.846, 8.071, 10.358], [3.154, 1.059, 11.388], [9.058, 6.115, 8.361], [3.37, 10.208, 10.55], [5.565, 9.463, 7.284], [1.804, 0.98, 8.408], [0.048, 5.712, 10.271], [3.583, 2.873, 5.628], [0.832, 9.074, 6.29], [9.62, 1.571, 9.832], [8.568, 6.41, 6.85], [2.284, 10.201, 9.341], [7.041, 9.083, 7.846], [3.903, 4.361, 7.926], [9.386, 7.906, 12.302], [1.005, 6.893, 7.963], [4.42, 4.039, 6.411], [9.868, 6.897, 5.961], [6.972, 9.768, 11.956], [8.292, 8.047, 16.348], [9.535, 0.22, 5.282], [8.294, 2.97, 7.911], [0.867, 2.284, 11.841], [4.942, 10.072, 10.217], [8.001, 0.454, 5.814], [0.483, 0.132, 6.016], [3.167, 1.306, 5.837], [6.786, 10.088, 5.077], [8.024, 4.979, 6.228], [4.373, 4.128, 12.562], [7.741, 6.137, 10.789], [8.988, 5.501, 9.858], [7.524, 7.674, 7.092], [7.779, 2.079, 5.636], [0.487, 0.898, 7.463], [7.159, 8.94, 9.426], [4.972, 0.098, 13.398], [7.997, 10.326, 7.344], [5.934, 3.531, 6.618], [3.774, 6.914, 6.048], [8.336, 2.542, 9.474], [2.288, 2.381, 11.021], [3.172, 8.899, 11.509], [7.532, 3.424, 6.56], [5.406, 5.183, 11.892], [3.947, 5.738, 8.799], [5.308, 9.598, 5.687], [4.627, 8.132, 5.336], [0.841, 7.464, 6.439], [4.285, 0.281, 5.27], [7.02, 1.948, 10.125], [6.673, 7.843, 16.252], [10.509, 10.27, 11.505], [10.08, 1.32, 11.367], [4.343, 5.45, 5.583], [1.155, 6.683, 9.56], [6.081, 6.182, 10.85], [8.724, 3.962, 10.162], [8.088, 5.266, 17.465], [3.208, 3.626, 11.495], [2.652, 6.021, 9.761], [8.954, 1.826, 12.382], [1.712, 0.873, 5.205], [2.755, 7.489, 16.646], [10.376, 5.68, 18.751], [3.833, 2.521, 21.554], [4.591, 1.252, 17.158], [9.887, 0.796, 17.902], [9.033, 7.768, 23.508], [6.709, 9.49, 19.337], [10.33, 2.516, 23.137], [2.419, 7.769, 22.036], [5.082, 2.517, 23.138], [6.554, 9.517, 21.746], [6.374, 3.006, 14.791], [0.301, 3.972, 16.076], [9.082, 6.016, 21.551], [3.357, 9.335, 19.341], [9.033, 0.77, 23.508], [10.33, 6.016, 23.136], [10.331, 9.516, 23.137], [7.667, 0.767, 22.033], [10.078, 5.766, 16.838], [5.038, 8.125, 19.435], [9.176, 2.189, 19.434], [3.698, 6.405, 17.434], [9.082, 9.516, 21.551], [3.784, 7.77, 23.512], [8.338, 0.793, 16.495], [4.309, 1.618, 14.957], [3.784, 4.273, 23.513], [2.418, 4.27, 22.037], [4.105, 6.207, 19.461], [7.95, 4.055, 14.124], [0.974, 4.267, 23.559], [3.784, 0.77, 23.511], [9.034, 4.268, 23.509], [1.305, 6.019, 21.748], [5.824, 4.406, 16.121], [9.084, 2.517, 21.55], [6.227, 7.766, 23.557], [10.004, 1.533, 15.406], [6.555, 2.516, 21.748], [2.597, 1.831, 17.291], [5.081, 9.516, 23.138], [0.617, 2.163, 17.018], [7.68, 7.821, 19.922], [6.226, 0.766, 23.559], [5.83, 5.352, 19.019], [1.304, 2.517, 21.749], [1.305, 9.519, 21.748], [7.668, 4.267, 22.033], [7.724, 0.788, 19.916], [2.417, 0.768, 22.037], [8.564, 6.086, 19.318], [0.674, 2.765, 18.956], [7.667, 7.767, 22.034], [2.825, 2.611, 19.342], [2.554, 7.633, 19.927], [9.011, 6.868, 15.348], [3.833, 9.518, 21.553], [5.081, 6.016, 23.137], [6.554, 6.016, 21.746], [3.833, 6.02, 21.553], [8.013, 4.04, 19.816], [8.41, 2.682, 17.661], [0.976, 7.767, 23.561], [7.259, 1.228, 14.388], [2.571, 0.683, 19.913], [6.657, 3.881, 17.992], [2.841, 4.493, 19.866], [1.329, 6.751, 16.22], [0.976, 0.766, 23.561], [5.018, -0.379, 15.548], [6.226, 4.266, 23.559], [0.077, 5.166, 13.528], [6.41, 1.953, 16.634], [6.59, 7.072, 13.773], [5.358, 6.408, 15.519], [4.728, 0.447, 14.589], [4.965, -0.013, 18.596], [8.567, 6.219, 13.4], [2.725, 8.902, 17.418], [5.429, 2.935, 12.943], [8.511, 9.411, 15.404], [2.961, 6.942, 12.461], [1.941, 5.964, 14.204], [3.461, 7.444, 15.152], [7.495, 9.894, 17.628], [2.534, 8.074, 12.265], [9.878, 3.174, 14.008], [4.71, 2.769, 18.472], [6.817, 1.39, 12.148], [5.619, 7.69, 11.124], [1.402, 8.458, 12.832], [6.694, 9.156, 14.2], [9.106, 7.618, 17.671], [3.7, 4.734, 13.892]]}, "notes_on_the_results": {"known_limit": "Where our DFT code holds a lanthanide's 4f shell in the core, it uses pslibrary's PAW files with an added f projector. That projector was set by agreement with VASP, so a repeat in VASP isn't wholly independent. "}, "run_times": ["melt and quench of 2 cells with the learned potential PET-MAD, 64 runs (165 atoms): 2,733 to 6,020 s each on 4 vCPUs (AMD EPYC).", "r²SCAN relaxation in our DFT code, 126 runs (165 atoms): 150 to 1,183 s each on 16 vCPUs (AMD EPYC, Intel Xeon).", "HSE06 single point in our DFT code, 4 runs (165 atoms): 540 to 1,807 s each on 16 vCPUs (AMD EPYC, Intel Xeon)."]}